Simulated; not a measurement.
{"property": "capture of carriers at a defect's level", "host": "monoclinic HfO₂", "formula": "HfO2", "space_group": "P2_1/c", "defect": "As on a site of O", "symbol": "As_O", "level": "(+5/+4)", "lies_on": "site 1 of O's 2 kinds (4 Hf at a mean 2.20 Å in the crystal)", "method": "Every value is calculated by DFT, and not measured, in our plane-wave PAW DFT code. Each is under its method's name: the screened hybrid HSE06; DD-r²SCAN, which is r²SCAN with a share of 1/ε∞ = 0.22 of unscreened exact exchange; the middle-range hybrid HISS; or plain r²SCAN, whose gap is too narrow. The cell has 144 sites, on r²SCAN's lattice, with one mean-value k-point and smooth cutoffs centred on 510 eV (HSE06 and HISS) and 540 eV (DD-r²SCAN and r²SCAN). Each charge's start came from a search of many sites, shapes and spins in r²SCAN and HSE06. HSE06 relaxed those starts. To find two states that a downhill path joins, one charge's structure is then given the other charge and relaxed. Each method relaxed both states at those spins, and followed each along the line through the minima, with closed shells kept unpolarised. Lower electronic states were searched for at both minima's structures, and not at the other points. The points take a looser SCF tolerance than the default, which moved a test's energy by under 0.2 meV. Where the carrier leaves its orbital on the defect, the difference of the two curves is extended as a straight line. Levels have Kumagai and Oba's correction (Phys. Rev. B 89, 195205), and count from that method's own band edges. The ions beyond the cell are added, as a second vibration that a point charge displaces, to the relaxation energies, Huang–Rhys factors, light, barriers and cross-sections. Cross-sections follow Alkauskas, Yan and Van de Walle (Phys. Rev. B 90, 075202), on each method's anharmonic curves. All take HSE06's electron–phonon coupling with the bands within 26 meV of the edge, uncorrected for the cell's charge, and a point charge's Sommerfeld factor at HSE06's harmonic mean mass. That analysis is by our own code. There is no spin–orbit coupling, dispersion term, vibrational entropy or narrowing of the gap by vibrations.", "lab_check": {"result": "This kind missed most of the marks that were set before it was compared with measurements. Only its levels passed. The figures are HSE06's, mostly for Si, Ge and GaN, and no gate oxide or silicon nitride was checked.", "levels": "Passed in HSE06 and DD-r²SCAN, and missed in the other two. 55 of 57 were found, and missed by 0.13 eV on average (10% of the gap), and by up to 0.67. DD-r²SCAN's missed by 0.13, HISS's by 0.18 and r²SCAN's by 0.28. Differences within a host missed by 0.14 eV, which is 90% of their mean size, though those over 0.2 eV had the right sign in 93% of pairs. The only three in oxides (Ga₂O₃ and ZnO) were all about 0.4 eV too shallow (34 to 71% of their depth). HSE06's gaps of GaN and AlN are 8% too narrow, and the other hybrids' 5 to 16% too wide. Oxides' gaps may be further off.", "relaxation_energies": "Missed. 20 were too large by 0.17 eV on average (53% of the measured mean), as an offset and not a factor, and the other hybrids' were larger still. In GaN about 0.07 eV of that comes from how the measured ones are defined. Changes within a host were good to 28%, and those over 0.1 eV had the right sign in 96% of pairs. Ten phonon energies were 37% too low, largely as they leave out the ions beyond the cell.", "light": "Missed. All 16 energies were too low, by 0.45 eV on average (17%; DD-r²SCAN's missed by 12% and HISS's by 11%) and by up to 1.3 in ZnO, though changes over 0.2 eV within a host all had the right sign. Ten widths in GaN were within 11% on average, but their order was unreliable.", "cross_sections": "Missed badly. 30 of 44 got a value. The 16 that release under three times their relaxation energy were off by a median factor of 10, and by up to 10⁵. The other 14 were off by a median factor of about 6,000, and by up to 10¹⁰ or more, nearly all too low, as were all 7 at attractive centres.", "barriers": "Missed. The cross-sections' own had a value for only 11, which missed by 0.02 eV on average, or as much as their size. Of the 16 classical barriers on the curves, 8 were under 0.1 eV, and the rest were 0.12 to 2.3 eV. So a high barrier or a small cross-section here doesn't show that the real capture is slow."}, "known_error": "A random sample, of 69 levels of 25 defects, was repeated in HSE06 in a cell about twice as large, at one k-point. In gaps over 2 eV the levels moved by 0.3% of the gap on average, the relaxation energies by 1.5% of their mean and the barriers by 5% of theirs. In narrower gaps those were 1.3%, 7% and 27%, the last mostly in a few cases. Cross-sections typically moved under twofold, but at worst by over 10⁵ (in Ge). By the later, fuller set of those repeats, about one in nine distances between the minima, and one in seven Huang–Rhys factors, moved by 10% or more. Searching 26 crossings in all coordinates changed their barriers by about 20% of their mean, and lowered 5 by over 0.1 eV. In a small cell, VASP's HSE06 repeated 172 sums of the two relaxation energies to 0.3% of their mean in the wider gaps, and to 0.5% in the narrower. In one more it ended in another electronic state, and was 55% higher. A barrier that rests on an extended curve is rough. Searching 47 defects again, with three times the random moves, found a state that was over 0.1 eV lower at 5 of their 154 stable charges (3%), all in oxides.", "definitions": "Q is the mass-weighted distance along the straight line from the higher charge's minimum (x = 0) to the lower's (x = 1). A charge's relaxation energy is its energy at the other's structure above its own minimum. Its phonon energy is from the cell's curvature along Q about that minimum, and its Huang–Rhys factor counts the phonons in its relaxation. A barrier on the curves is the least classical energy at which the two states meet, with the carrier at its band's edge. Tunnelling or a crossing off the line can make a real activation energy far lower, and a repulsive centre's field adds to it. Marcus's is (released − λ)²/4λ, for the mean relaxation energy λ, where the two are within twofold. A capture is inverted if it releases more than the final charge's relaxation energy. Light's energies are vertical ones, between the level and that band's edge. They're given where they lie in the gap and both charges keep the carrier on the defect, and don't show that it glows. A width is at half height, for a Gaussian. It takes one vibration along the line for all those in the cell, and so is narrower than they would give wherever soft and stiff ones both take part. A cross-section is for direct capture by many phonons alone, into one final structure, and is the coefficient over √(3kT/m), with the density-of-states mass. It leaves out capture through excited or hydrogen-like states, other vibrations, Auger capture and light, so a real one can be far larger. The carrier is taken to be in its band, though many oxides trap holes by themselves. A host's atom between the sites, with an empty site beside it, has sometimes just swung aside by about 1 Å, with its bonds whole. A small v is a vacancy.", "notes_with_values_in_HSE06_unless_they_name_another_method": ["In this host HSE06 traps a hole with no defect, about 0.11 eV from its band's edge. So a defect binds one only by as much as its level is deeper than that.", "Some of these results are doubtful; see the notes after them."], "band_gap_eV": {"HSE06": 5.72, "DD-r²SCAN": 6.58, "HISS": 6.58, "r²SCAN": 4.59}, "level_above_valence_band_eV": {"HSE06": 1.55, "DD-r²SCAN": 1.89, "HISS": 2.05, "r²SCAN": 0.71}, "distance_between_the_minima_u½Å": {"HSE06": 7.46, "DD-r²SCAN": 7.5, "HISS": 7.64, "r²SCAN": 7.08}, "longest_move_of_an_atom_Å": {"HSE06": 0.59, "DD-r²SCAN": 0.58, "HISS": 0.59, "r²SCAN": 0.56}, "part_of_each_relaxation_energy_from_ions_beyond_the_cell_eV": 0.28, "states": [{"charge": 5, "net_spin_μB": 0, "structure_in_HSE06": "One Hf lies between the sites, with 6 O at 1.97 to 2.14 Å. One As lies between the sites, with 3 O at 1.72 to 1.82 Å. A 4-fold site of O is empty, 3.46 Å from the Hf and 1.35 Å from the As. A 7-fold site of Hf is empty, 1.58 Å from the Hf and 1.57 Å from the As. The two empty sites are 2.24 Å apart. Those two atoms are 2.99 Å apart. Of the host's other atoms, these have drawn apart: Hf–O from 2.04 to 2.67 Å.", "relaxation_energy_eV": {"HSE06": 1.59, "DD-r²SCAN": 1.66, "HISS": 1.83, "r²SCAN": 1.27}, "phonon_energy_meV": {"HSE06": 24, "DD-r²SCAN": 25, "HISS": 26, "r²SCAN": 22}, "Huang_Rhys_factor": {"HSE06": 58.0, "DD-r²SCAN": 58.0, "HISS": 63.0, "r²SCAN": 47.0}}, {"charge": 4, "net_spin_μB": 1, "structure_in_HSE06": "One Hf lies between the sites, with 6 O at 1.99 to 2.26 Å and 1 As at 2.68 Å. One As lies between the sites, with 2 O at 1.73 to 1.79 Å and 2 Hf at 2.68 to 2.82 Å. A 4-fold site of O is empty, 3.42 Å from the Hf and 1.49 Å from the As. A 7-fold site of Hf is empty, 1.58 Å from the Hf and 1.16 Å from the As. The two empty sites are 2.24 Å apart. Those two atoms are 2.68 Å apart.", "relaxation_energy_eV": {"HSE06": 2.79, "DD-r²SCAN": 2.96, "HISS": 3.12, "r²SCAN": 2.56}, "phonon_energy_meV": {"HSE06": 22, "DD-r²SCAN": 23, "HISS": 24, "r²SCAN": 22}, "Huang_Rhys_factor": {"HSE06": 120.0, "DD-r²SCAN": 120.0, "HISS": 120.0, "r²SCAN": 110.0}}], "electron_capture": {"reaction": "As_O(+5) + e⁻ → As_O(+4)", "centre": "attractive", "energy_released_eV": {"HSE06": 4.17, "DD-r²SCAN": 4.69, "HISS": 4.53, "r²SCAN": 3.87}, "barrier_rests_on_an_extended_curve_in": "DD-r²SCAN, HISS and r²SCAN", "barrier_on_the_curves_eV": {"HSE06": "not found, as the level stops moving"}, "Marcus's_barrier_eV": {"HSE06": 0.44, "DD-r²SCAN": 0.61, "HISS": 0.42}, "emitted_light_eV": {"HSE06": 1.38, "DD-r²SCAN": 1.73, "HISS": 1.41, "r²SCAN": 1.32}, "its_width_at_0_K_eV": {"HSE06": 0.55, "DD-r²SCAN": 0.57, "HISS": 0.57, "r²SCAN": 0.56}, "absorbed_light_that_frees_the_carrier_eV": {"DD-r²SCAN": 6.35, "HISS": 6.36}, "doubts_on_the_cross_section": "An attractive centre often captures much faster through its hydrogen-like states.", "direct_multiphonon_cross_section_at_300_K_cm²": {"DD-r²SCAN": 5.2e-19, "HISS": 3.5e-17, "r²SCAN": 1e-16}, "its_range_among_the_hybrids_in_decades": 1.8, "in_HSE06": {"coupling_eV_per_u½Å": 0.0074, "coupling_taken_at": "As_O(+4)", "Sommerfeld_factor_at_300_K": 52.0}}, "hole_capture": {"reaction": "As_O(+4) + h⁺ → As_O(+5)", "centre": "repulsive", "energy_released_eV": {"HSE06": 1.55, "DD-r²SCAN": 1.89, "HISS": 2.05, "r²SCAN": 0.71}, "barrier_on_the_curves_eV": {"HSE06": 0.0, "DD-r²SCAN": 0.03, "HISS": 0.02}, "Marcus's_barrier_eV": {"HSE06": 0.05, "DD-r²SCAN": 0.02, "HISS": 0.02}, "emitted_light_eV": {"DD-r²SCAN": 0.23, "HISS": 0.21}, "absorbed_light_that_frees_the_carrier_eV": {"HSE06": 4.34, "DD-r²SCAN": 4.85, "HISS": 5.17, "r²SCAN": 3.27}, "doubts_on_the_cross_section": "A point charge overstates the repulsion of so heavy or weakly screened a carrier.", "direct_multiphonon_cross_section_at_300_K_cm²": {"HSE06": 1.4e-23, "DD-r²SCAN": 6.2e-24, "HISS": 7.4e-24, "r²SCAN": "under 1e-24"}, "its_range_among_the_hybrids_in_decades": 0.4, "in_HSE06": {"coupling_eV_per_u½Å": 0.0079, "coupling_taken_at": "As_O(+5)", "Sommerfeld_factor_at_300_K": 8.4e-10, "coefficient_at_300_K_cm³_per_s": 9.5e-17, "cross_section_cm²": {"150 K": "under 1e-24", "450 K": 2.4e-22}, "its_activation_energy_near_300_K_eV": 0.2}}, "agreement_between_methods": {"the_level_lies": {"in the gap's lower half": "HSE06, DD-r²SCAN, HISS and r²SCAN"}, "the_lower_barrier_on_the_curves_is": {"the hole's": "DD-r²SCAN, HISS and r²SCAN"}, "the_electron's_capture_is": {"inverted": "HSE06, DD-r²SCAN, HISS and r²SCAN"}, "the_hole's_capture_is": {"not inverted": "HSE06 and r²SCAN", "inverted": "DD-r²SCAN and HISS"}, "range_of_λ_among_the_hybrids_as_percent_of_its_mean": 12}, "atoms_in_HSE06": {"orbital_that_takes_the_carrier": "By Löwdin's projections at x = 0.4 and one k-point, which can make like atoms differ, it has 42% on As1 (mostly p), 12% on O1 (mostly p), 8% on O3 (mostly p) and 8% on Hf1 (mostly d), and 2% on the half of the atoms that is furthest from the defect.", "bonds_and_near_distances_that_change_most_Å_from_+5_to_+4": ["O1–As1 1.801 → 2.472", "Hf7–O1 2.672 → 2.113", "Hf1–As1 2.986 → 2.680", "Hf6–O3 2.517 → 2.255", "Hf1–O8 2.138 → 2.264", "O1–Hf5 2.285 → 2.162"], "columns": "atom | place at x = 0, in Å from the defect's middle | move to x = 1, in Å | moments at x = 0 and 1, in μB | Bader charges likewise", "nearest_atoms": ["Hf1 | 0.87 -0.43 -1.69 | 0.10 0.12 0.07 | 0.00 0.10 | 2.67 2.60", "As1 | -0.02 0.03 1.12 | -0.25 -0.38 -0.37 | 0.00 0.43 | 1.73 1.20", "O1 | 1.47 0.25 0.14 | 0.45 0.21 -0.18 | 0.00 0.04 | -1.31 -1.34", "O2 | 0.83 -1.03 2.17 | -0.01 -0.15 -0.39 | 0.00 0.07 | -1.30 -1.29", "O3 | -1.12 -1.36 0.74 | -0.33 -0.32 0.08 | 0.00 0.06 | -1.32 -1.33", "O4 | 1.30 -2.23 -1.02 | 0.02 0.06 0.01 | 0.00 0.02 | -1.32 -1.32", "O5 | -0.60 0.95 -1.66 | 0.04 0.06 -0.12 | 0.00 0.02 | -1.39 -1.39", "O6 | 2.10 1.09 -2.40 | 0.03 0.10 -0.13 | 0.00 0.01 | -1.40 -1.39", "O7 | 1.66 -1.20 -3.46 | -0.01 0.04 0.02 | 0.00 0.01 | -1.38 -1.38", "O8 | -0.86 -1.60 -2.12 | -0.01 0.04 0.07 | 0.00 0.01 | -1.38 -1.39", "O9 | -1.39 3.22 0.71 | 0.04 -0.06 -0.02 | 0.00 0.01 | -1.42 -1.43", "O10 | -3.10 0.54 0.12 | 0.06 -0.03 0.01 | 0.00 0.01 | -1.36 -1.37", "Hf2 | -0.28 2.56 2.45 | 0.01 -0.05 -0.01 | 0.00 0.03 | 2.72 2.74", "Hf3 | -2.21 2.07 -0.84 | 0.02 -0.01 -0.03 | 0.00 0.01 | 2.78 2.77", "Hf4 | -2.76 -0.20 2.01 | 0.00 0.00 0.05 | 0.00 0.06 | 2.72 2.70", "Hf5 | 2.76 -0.18 1.98 | -0.05 0.05 -0.09 | 0.00 0.01 | 2.77 2.79", "Hf6 | -2.04 -3.11 -0.82 | -0.02 -0.04 0.04 | 0.00 0.01 | 2.80 2.80", "Hf7 | 3.10 2.16 -0.78 | -0.03 -0.07 0.05 | 0.00 0.00 | 2.78 2.79"]}, "curves_in_HSE06": {"columns": "x | Q in u½Å | the cell's energy in eV above its own minimum, of As_O(+5) | of As_O(+4). Brackets mark a point that the curve leaves out, as one charge's electrons are changing their state there or before it, and a dash one that wasn't obtained.", "points": ["-0.69 | -5.14 | 2.593 | –", "-0.52 | -3.87 | 1.411 | –", "-0.36 | -2.66 | 0.622 | –", "-0.22 | -1.66 | 0.223 | (3.396)", "0.00 | 0.00 | 0.000 | 2.510", "0.20 | 1.49 | 0.125 | 1.644", "0.40 | 2.98 | 0.403 | 0.937", "0.60 | 4.47 | 0.717 | 0.430", "0.80 | 5.96 | 1.012 | 0.115", "1.00 | 7.46 | 1.309 | 0.000", "1.23 | 9.14 | 1.760 | 0.185", "1.40 | 10.42 | 2.305 | 0.638", "1.57 | 11.67 | 3.127 | 1.440", "1.73 | 12.88 | 4.302 | 2.646"]}, "host_crystal": {"primitive_cell_Å": ["5.1136 0.0000 -0.0068", "0.0000 5.1816 0.0000", "-0.8647 0.0000 5.2237"], "supercell_matrix": [[-1, 2, -1], [1, 2, 1], [2, -1, -1]], "nearest_image_Å": 12.4, "means_over_directions_in_r²SCAN": {"optical_permittivity": 4.55, "static_permittivity": 17.6, "mean_longitudinal_optical_phonon_meV": 83}, "masses_of_one_band_and_valley_in_HSE06": {"electron": {"density_of_states": 1.6, "harmonic_mean": 1.3}, "hole": {"density_of_states": 3.1, "harmonic_mean": 2.7}}}, "notes_on_the_results": {"notes_with_values_in_HSE06_unless_they_name_another_method": ["This As_O(+5) lies 0.23 eV above the lowest that was found at that charge, which lies on site 2 of O's 2 kinds (3 Hf at a mean 2.08 Å in the crystal). The level between the two charges' lowest states, which needs a change of site, is at 1.78 eV from the valence band's edge.", "In As_O(+5), As has left its site.", "In As_O(+4), As has left its site.", "As_O(+4) is never the lowest charge (a negative U), by at least 0.15 eV: +5 and +3 are equal at 1.63 eV from the valence band's edge, though their lowest states and its own aren't all on one kind of site.", "In HSE06, DD-r²SCAN, HISS and r²SCAN the charge correction of As_O(+5) is large or fits poorly, so the level is less sure.", "In HSE06, DD-r²SCAN and HISS the charge correction of As_O(+4) is large or fits poorly, so the level is less sure.", "In HSE06 the level stops moving along the line before it reaches the conduction band. An excited state, which an extended curve may follow, or other motions could still take it there, so this doesn't show that electrons are captured slowly."]}, "run_times": ["HSE06 relaxation and search for lower electronic states in our DFT code, 4 runs (144 atoms): 32 to 48 s each on one H200.", "HSE06 in our DFT code: both charges' relaxations, the points of both curves, and the searches for lower electronic states (144 atoms): 217 s on one H200.", "HSE06 relaxation of the perfect supercell, and band edges in the primitive cell, in our DFT code (144 atoms): 19 s on one H200.", "HSE06 electron–phonon couplings with the band edges in our DFT code (144 atoms): 156 s on one H200.", "DD-r²SCAN in our DFT code: both charges' relaxations, the points of both curves, and the searches for lower electronic states (144 atoms): 263 s on one H200.", "DD-r²SCAN relaxation of the perfect supercell, and band edges in the primitive cell, in our DFT code (144 atoms): 17 s on one H200.", "HISS in our DFT code: both charges' relaxations, the points of both curves, and the searches for lower electronic states (144 atoms): 259 s on one H200.", "HISS relaxation of the perfect supercell, and band edges in the primitive cell, in our DFT code (144 atoms): 49 s on one H200.", "r²SCAN in our DFT code: both charges' relaxations, the points of both curves, and the searches for lower electronic states (144 atoms): 1,013 s on 32 vCPUs (AMD EPYC).", "r²SCAN relaxation of the perfect supercell, and band edges in the primitive cell, in our DFT code (144 atoms): 20 s on 32 vCPUs (AMD EPYC)."]}